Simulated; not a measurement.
{"formula": "HfS", "space_group": "P6_3/mmc", "property": "relaxed structure and formation energy", "method": {"name": "r²SCAN", "program": "dft", "known_error": "On compounds other than oxides and halides in our tests, it missed measured formation enthalpies by 0.06 eV per atom and volumes by 1.6% on average. Its competing phases and elements may have used one too. Put on one zero, their energies agreed within 0.13 meV per atom in nine of ten, but about one magnetic run in fifty ended in another state."}, "notes": ["The values with spin–orbit coupling rest on a further run, with no atom moved. All the others leave it out.", "The hull is built from a list of measured and predicted phases of these elements, in the same method. Most of those were relaxed by a learned potential and then loosely by DFT, which in a few left the potential's cell as it was.", "In our tests the cohesive energies of 22 transition metals missed by 0.4 eV per atom on average, and a compound carries its elements' errors in proportion.", "The states at the Fermi level are averaged over about 0.1 eV.", "The formation energy is relative to hcp Hf and orthorhombic S₈."], "structure": {"cell": {"a": 3.331, "c": 7.056}, "sites": [["Hf", "2a", 0, 0, 0], ["S", "2c", "1/3", "2/3", 0.25]], "relaxed_in": "r²SCAN", "before_relaxation": {"source": "a guess, made by putting other elements into a known structure and scaling its cell", "space_group": "Pnma", "cell": {"a": 6.381, "b": 3.45, "c": 6.144}, "sites": [["Hf", "4c", 0.01, 0.25, 0.19], ["S", "4c", 0.22, 0.25, 0.58]]}}, "values": {"formation_energy_eV_per_atom": -1.545, "energy_above_hull_meV_per_atom": 144, "cohesive_energy_eV_per_atom": 6.2, "band_gap_eV": 0.0, "states_at_fermi_level_per_eV_per_atom": 0.33, "unenhanced_sommerfeld_coefficient_mJ_per_K2_per_mol_of_atoms": 0.77, "density_g_per_cm3": 10.31, "volume_Å3_per_atom": 16.95, "magnetic_order": "none", "formation_energy_with_spin_orbit_eV_per_atom": -1.542, "band_gap_with_spin_orbit_eV": 0.0, "states_at_fermi_level_with_spin_orbit_per_eV_per_atom": 0.3, "dimensions_of_bonding": 3, "is_polar": false, "nearest_neighbours_Å": {"Hf–S": 2.61}, "neighbours": {"Hf": "6 S at 2.61 Å and 8 Hf (6 at 3.33 and 2 at 3.53 Å) [HfS₆ octahedron, angles 79 to 101°]", "S": "6 Hf at 2.61 Å"}, "lowest_mixture_of_other_formulas": [{"formula": "Hf2S3", "space_group": "Cc", "share_of_atoms": 0.625, "formation_energy_eV_per_atom": -1.762, "structure_is_by_analogy": true}, {"formula": "Hf2S", "space_group": "P6_3/mmc", "share_of_atoms": 0.375, "formation_energy_eV_per_atom": -1.17, "structure_is_from": "the Materials Project"}], "energy_above_that_mixture_meV_per_atom": -5}, "notes_on_the_results": {"notes": ["DFT reaches this structure both by itself and after a learned potential has taken the relaxation's first steps. No distortion of lower symmetry was looked for, except any that an order of spins or orbitals brings, so the crystal may be unstable against one.", "The crystal's relaxation began in space group Pnma with 8 atoms in the primitive cell, and ended within 0.03 Å of the higher symmetry of space group P6_3/mmc.", "Through its 6 S, Hf shares faces with 2 Hf, edges with 6 Hf, and corners with 12 Hf (Hf–S–Hf 137°).", "The crystal lies 144 meV per atom above another structure of this formula, one from the Materials Project in space group P-6m2. That structure has a formation energy of −1.689 eV per atom and 17.1 Å³ per atom, and is listed with 2 atoms in its primitive cell. On its own mesh of k-points, that structure's gap is zero in r²SCAN.", "No lower state came from starting with parallel spins."]}, "run_times": {"relaxation_and_ground_state": ["The learned potential PET-MAD, first guess at the structure, which DFT may not use (8 atoms): 18 s on 4 vCPUs (AMD EPYC).", "r²SCAN single point, 9 runs: from 7 s (4 atoms, 605 k-points, light settings) to 20 s (8 atoms, 240 k-points, spin-polarised, light settings) on 4 vCPUs (AMD EPYC), summing to 1.7 min.", "r²SCAN relaxation, 4 runs: from 7 s (8 atoms, 280 k-points, 3 steps) to 18 s (8 atoms, 600 k-points, 6 steps) on 16 vCPUs (AMD EPYC), summing to 43 s.", "r²SCAN relaxation, 3 runs: from 10 s (4 atoms, 726 k-points, 4 steps) to 25 s (8 atoms, 108 k-points, 8 steps) on 4 vCPUs (AMD EPYC), summing to 46 s.", "r²SCAN single point with band energies (4 atoms, 864 k-points, bands at 272 k-points): 12 s on 4 vCPUs (AMD EPYC).", "r²SCAN single point with density of states (4 atoms, 2,312 k-points): 12 s on 4 vCPUs (AMD EPYC).", "r²SCAN+SOC single point with density of states (4 atoms, 2,312 k-points): 13 s on 16 vCPUs (AMD EPYC).", "Together these used 28 vCPU-minutes."]}}